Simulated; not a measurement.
{"formula": "Mg4In4Ga", "space_group": "I4/mmm", "property": "Bader charges", "method": {"name": "r²SCAN, with Bader's analysis of the density", "program": "our DFT code", "known_error": "In our tests on over 100 crystals, our DFT code's and VASP's mean charges of an element differed by 0.01 e in the median, and by about 0.3 e at most, in perchlorates, where our DFT code's match a calculation with all the electrons."}, "notes": ["A Bader charge is not an oxidation state: in a salt it's usually smaller, and in an alloy it also counts how the atoms share the space.", "Our own script averages the atoms' charges, and gives any maximum of the density on a bond between two like atoms of a non-metal or metalloid to those atoms.", "Electrons between the atoms, as in an electride, count as an atom's unless the density has a maximum there."], "values": {"mean_charges_e": {"Mg": 1.39, "In": -1.08, "Ga": -1.24}, "mean_basin_volumes_Å3": {"Mg": 8.5, "In": 34.2, "Ga": 31.0}}, "structure": {"cell": {"a": 9.609, "c": 4.369}, "sites": [["Mg", "8h", 0.3374, 0.3374, 0], ["In", "8i", 0.324, 0, 0], ["Ga", "2a", 0, 0, 0]], "relaxed_in": "r²SCAN", "starting_structure": "a calculated one from the Alexandria database"}, "ground_state": {"method": "r²SCAN", "program": "our DFT code", "energy_above_hull_meV_per_atom": 56, "magnetic_order": "none"}, "run_times": {"this_property": ["Our DFT code, r²SCAN single point with Bader charges (9 atoms, 648 k-points): 48 s on 4 vCPUs (AMD EPYC)."]}}